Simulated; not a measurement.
{"formula": "InVSe3", "space_group": "P2_1/m", "property": "orbital make-up of the electronic states", "method": {"name": "r²SCAN, with Löwdin's projections of the states", "program": "our DFT code", "known_error": "In our tests on 61 crystals, our DFT code and VASP agreed within 0.05 eV on a centre and 1 point on a share nine times in ten, but another choice of orbitals often changes a share by 10 to 60% of itself, and typically moves a centre by 0.1 eV, or by 0.3 for an early metal's d and 0.7 for a metal's p."}, "notes": ["Our DFT code projects the states on free atoms' orbitals, made orthogonal by Löwdin's method, and our own script averages over energy, so counts and shares are approximate.", "A shell's centre is the mean energy of the middle 80% of its filled states, over all its element's atoms, and its marks are the means around their 10% and 90% points. Its count includes its share of the bonds, so a formally empty shell has one too.", "Energies are from the valence-band top, and states are counted down to −17 eV. A shell may have gaps between its marks, so its centre is a mean and needn't be a level. Weight in a distant band can pull a mark far out, and the centre too.", "The shares of the highest filled and the lowest empty state are means over any states that are degenerate with them. Those within 0.3 eV can differ, since a flatter band nearby can outweigh that state.", "The rest of the states lies in shells that aren't named, such as most elements' outer s, or in no orbital, as between the atoms. Most metals' empty p shells aren't projected on, so their neighbours' counts and shares take in part of that weight.", "These states are calculated without spin–orbit coupling, which would split In 5p and Se 4p.", "The remaining notes are on the crystal's structure and ground state.", "r²SCAN can choose the wrong magnetic order, or give one to a crystal that really has none."], "caution": "The crystal's structure or ground state is in some doubt; see the notes after the results.", "structure": {"cell": {"a": 6.89, "b": 3.898, "c": 9.008, "beta": 94.38}, "sites": [["In", "2e", 0.1764, 0.25, 0.3993], ["V", "2e", 0.4213, 0.25, 0.8682], ["Se", "2e", 0.0687, 0.25, 0.6803], ["Se", "2e", 0.5203, 0.25, 0.3194], ["Se", "2e", 0.7379, 0.25, 0.9958]], "relaxed_in": "r²SCAN", "starting_structure": "a calculated one from the Alexandria database"}, "values": {"filled_shells": {"In 5s": {"electrons_per_atom": 1.1, "centre_eV": -6.42, "lower_mark_eV": -12.3, "upper_mark_eV": -3.1}, "In 5p": {"electrons_per_atom": 1.5, "centre_eV": null, "lower_mark_eV": null, "upper_mark_eV": -2.0}, "V 3d": {"electrons_per_atom": 3.7, "centre_eV": -1.6, "lower_mark_eV": -4.2, "upper_mark_eV": -0.4}, "Se 4p": {"electrons_per_atom": 4.5, "centre_eV": -2.99, "lower_mark_eV": -5.4, "upper_mark_eV": -1.4}}, "shares_within_0.3_eV_of_the_valence_band_top_percent": {"V 3d": 74, "Se 4p": 21, "In 5p": 1, "In 5s": 1, "the rest": 3}, "shares_within_0.3_eV_of_the_conduction_band_bottom_percent": {"V 3d": 47, "Se 4p": 32, "In 5s": 11, "In 5p": 2, "the rest": 7}, "shares_of_the_highest_filled_state_percent": {"V 3d": 64, "Se 4p": 30, "In 5s": 1, "In 5p": 1, "the rest": 3}, "shares_of_the_lowest_empty_state_percent": {"V 3d": 44, "Se 4p": 26, "In 5s": 18, "In 5p": 1, "the rest": 11}}, "ground_state": {"method": "r²SCAN", "program": "our DFT code", "energy_above_hull_meV_per_atom": 54, "magnetic_order": "antiferromagnetic"}, "notes_on_the_results": {"notes": ["Part of In 5p lies far down, among the s bands, which pull its lower mark down to −13.8 eV, and can pull its centre too, which comes out at −6.25 eV, so neither is given as a value.", "The remaining notes are on the crystal's structure and ground state.", "Without a U, the gap in r²SCAN of a compound with moments on an open d shell can be several times too narrow."]}, "run_times": {"this_property": ["Our DFT code, r²SCAN single point with density of states (20 atoms, 72 k-points, 420-point k-mesh for the density of states, spin-polarised): 3.1 min on 16 vCPUs (AMD EPYC)."]}}